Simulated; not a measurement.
{"formula": "La3Ga5TaO14", "space_group": "P321", "property": "optical response and colour of a metal", "method": {"name": "r²SCAN", "program": "dft", "known_error": "In our tests on 21 metals, its reflectance near 633 nm missed the measured one by 4 percentage points in the median, but by 19 to 28 in copper, TiN and AuAl₂, and in an earlier test by 38 in VN."}, "notes": ["The spectrum is that of independent particles, without local fields or spin–orbit coupling. The free electrons' damping isn't calculated, but taken as 0.1 eV. The transitions between bands are smeared by 0.1 eV, and their lifetimes, which would smooth peaks and dips, are left out.", "A reflectance is a flat surface's at normal incidence, and the colour is that of its mirror reflection in daylight. They and ε are means over polarisations. The film is free-standing and has that mean ε, and the sunlight is AM1.5G. The sphere is far smaller than the wavelength, and a value for a range is a mean over photon energy.", "The lowest plasmon is taken as the first energy at which ε₁ rises through zero with an ε₂ under 2, or under 5 if that zero is sharp. The strongest peak of energy loss can lie far higher."], "caution": "Some of these results are doubtful; see the notes after them.", "structure": {"cell": {"a": 8.243, "c": 5.227}, "sites": [["La", "3e", 0.4267, 0, 0], ["Ga", "2d", "1/3", "2/3", 0.4699], ["Ga", "3f", 0.7581, 0, 0.5], ["Ta", "1a", 0, 0, 0], ["O", "2d", "1/3", "2/3", 0.8168], ["O", "6g", 0.0773, 0.2198, 0.7622], ["O", "6g", 0.1453, 0.6875, 0.3058]], "relaxed_in": "r²SCAN", "starting_structure": "a calculated one from the Materials Project"}, "values": {"unscreened_plasma_energy_of_free_electrons_eV": 1.22, "least_unscreened_plasma_energy_over_polarisations_eV": 0.22, "polarisation_of_plasmon_and_onset": "along c", "lowest_plasmon_eV": 1.27, "interband_onset_eV": null, "width_of_clear_window_above_plasmon_eV": 0.0, "reflectance_percent": {"450 nm": 10, "550 nm": 8, "633 nm": 7, "650 nm": 8}, "permittivity_at_633_nm": {"ε1": 2.9, "ε2": 0.66}, "interband_ε2": {"0.5 eV": 1.7, "0.75 eV": 3.7, "1 eV": 2.8, "1.25 eV": 1.4, "1.5 eV": 0.92, "2 eV": 0.54, "3 eV": 0.28, "5 eV": 0.07}, "colour_CIELAB": {"L*": 34, "a*": -1, "b*": -7, "C*": 7}, "sunlight_absorbed_by_an_opaque_piece_percent": 86, "daylight_through_a_10_nm_film_percent": 95, "width_of_hyperbolic_range_eV": 0.46, "absorption_of_a_small_sphere_in_water_um2_per_um3": {"400 to 700 nm": 1.8, "700 to 1350 nm": 6.9}, "mean_interband_ε2_from_800_to_2500_nm": 2.2}, "ground_state": {"method": "r²SCAN", "program": "dft", "energy_above_hull_meV_per_atom": 71, "magnetic_order": "none"}, "notes_on_the_results": {"notes": ["The free electrons' plasma energy is 1.22 eV (0.2 across c and 2.1 along c). The plasmon is given for light polarised along c, where the crystal conducts best. With the transitions between bands, the lowest plasmon lies at 1.27 eV, where that polarisation's ε₁ rises through zero and ε₂, with the free electrons' part, is 1.4. By axis, the lowest plasmons are: none under 8 eV across c and 1.27 eV along c.", "Up to 8 eV, the mean ε₂ of the transitions between bands has local peaks of 3.6 at 0.8 eV, 0.32 at 2.9 eV and 0.25 at 4.2 eV. For light polarised along c, the ε₂ of the transitions between bands is already over 1 at 0.3 eV, the lowest energy that is looked at, so no onset is given. But it falls under 1 higher up. Counting only energies below 5 eV, it stays there longest from 1.34 eV, and that stretch ends at 5.36 eV. It is over 1 at the plasmon, so no clear window, in which it would stay under 1, opens there.", "At 633 nm, depending on the polarisation, it reflects 9% across c and 4% along c, a contrast of 5 points.", "Between 0.5 and 5 eV, a small sphere of it in water absorbs with its most prominent peak at 0.84 eV, where its cross-section for each volume is 19 μm² per μm³ and ε is −3.2 + 1.9i for the polarisation that absorbs most. The sphere's plasmon needs ε₁ near −3.5 and a small ε₂.", "From 0.3 eV, the lowest energy that is looked at, to 0.76 eV the crystal is hyperbolic: ε₁ is negative for one polarisation and positive for another, and in both larger in size than ε₂. The loss matters least at 0.43 eV, where ε is 6.7 + 1.7i across c and −23 + 6.2i along c. Its upper end is set by the positive ε₁, and just beyond it ε is 4.6 + 4.6i across c.", "Its free electrons move almost only along one direction. Such a metal often opens a gap by a Peierls distortion, which needs a larger cell or less symmetry than the relaxation allows. r²SCAN misplaces the f levels of La, so the transitions from or to them are unreliable.", "The remaining notes are on the crystal's structure and ground state.", "The ground state's Fermi level lies about 0.8 eV above a gap of about 4.3 eV, with 1 electron between them for every 23 atoms.", "Spin–orbit coupling takes the ground state's density of states at the Fermi level from 0.15 to 0.10 per eV per atom."]}, "run_times": {"this_property": ["r²SCAN single point with independent-particle optics (23 atoms, 243 k-points, 235 bands, k·p interpolation between the k-points): 75 s on 16 vCPUs (AMD EPYC)."]}}